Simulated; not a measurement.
{"formula": "Li8Nb2O9", "space_group": "P-1", "property": "point defect", "of": {"defect": "Nb on Li's site", "site": ["Li", "2i", 0.2856, 0.6274, 0.0498]}, "method": {"name": "HSE06 supercell at one k-point, with the atoms held where r²SCAN left them after a search in PBEsol, and corrected for its size", "program": "VASP 6.6.1, with our DFT code for the band gap and the permittivities, and pydefect 0.10.1 for the correction"}, "notes": ["Charges from +4 to −2 were calculated, in a supercell of 152 atoms whose images lie 8.8 Å apart. There, at one mean-value k-point, away from Γ, VASP relaxed 30 defect structures with PBEsol, and then, with r²SCAN, the best at each charge that the defect held. A relaxation stops, often at its first step in the second functional, once it is predicted to gain under 4 meV more in the first or 8 meV in the second, and that gain is counted. One that runs out of steps may have up to 50 meV left. The size correction (after Kumagai and Oba) uses a static permittivity of 18 to 21 by axis. Of three sites it is on the one that is lowest at a charge of +4, by 0.98 and 2.32 eV in PBEsol. Its other charges were started only there, and on another site its levels may differ. Of the 16 sites that Li has, only three were calculated.", "Each charge's spin was chosen at a k-point that splits degenerate levels, and in PBEsol unless another came close there, so a higher one may be the true one. Only the nearest neighbours are listed, so longer bonds may be left out.", "The remaining notes are on the crystal's structure and ground state.", "In a wide-gap oxide of Ti, V, Nb, Ta, Mo or W, the gap in r²SCAN is typically 0 to 15% below the measured edge of absorption, by our tests."], "caution": "Some of these results are doubtful; see the notes after them.", "structure": {"cell": {"a": 5.845, "b": 8.763, "c": 15.144, "alpha": 87.15, "beta": 79.16, "gamma": 70.65}, "sites": [["Li", "2i", 0.0216, 0.1257, 0.0429], ["Li", "2i", 0.0672, 0.6216, 0.462], ["Li", "2i", 0.0913, 0.8776, 0.7368], ["Li", "2i", 0.0957, 0.4083, 0.1429], ["Li", "2i", 0.1705, 0.6239, 0.2383], ["Li", "2i", 0.1751, 0.8702, 0.5372], ["Li", "2i", 0.2056, 0.3732, 0.9605], ["Li", "2i", 0.2445, 0.909, 0.3459], ["Li", "2i", 0.2856, 0.6274, 0.0498], ["Li", "2i", 0.2897, 0.3758, 0.7625], ["Li", "2i", 0.3297, 0.1289, 0.4456], ["Li", "2i", 0.3684, 0.8394, 0.1599], ["Li", "2i", 0.416, 0.3789, 0.5235], ["Li", "2i", 0.4395, 0.8771, 0.9781], ["Li", "2i", 0.4496, 0.1246, 0.261], ["Li", "2i", 0.4741, 0.6589, 0.6483], ["Nb", "2i", 0.0065, 0.3735, 0.3498], ["Nb", "2i", 0.1413, 0.1245, 0.8565], ["Nb", "2i", 0.2426, 0.1274, 0.6385], ["Nb", "2i", 0.3924, 0.6237, 0.8553], ["O", "2i", 0.0229, 0.3555, 0.8567], ["O", "2i", 0.0367, 0.1369, 0.5546], ["O", "2i", 0.0422, 0.8739, 0.2523], ["O", "2i", 0.1005, 0.6342, 0.9404], ["O", "2i", 0.1034, 0.3764, 0.6574], ["O", "2i", 0.1302, 0.1431, 0.3436], ["O", "2i", 0.1462, 0.8877, 0.0629], ["O", "2i", 0.193, 0.6235, 0.7494], ["O", "2i", 0.2053, 0.3842, 0.4365], ["O", "2i", 0.2638, 0.8731, 0.8429], ["O", "2i", 0.2775, 0.6142, 0.5593], ["O", "2i", 0.3094, 0.3725, 0.2471], ["O", "2i", 0.3401, 0.113, 0.9437], ["O", "2i", 0.359, 0.8961, 0.643], ["O", "2i", 0.4217, 0.364, 0.0563], ["O", "2i", 0.4238, 0.1251, 0.7506], ["O", "2i", 0.4747, 0.8575, 0.441], ["O", "2i", 0.4882, 0.6059, 0.1558]], "relaxed_in": "r²SCAN", "starting_structure": "a calculated one from the Materials Project"}, "values": {"host_band_gap_eV": 4.94, "stable_charges": [4, 2, 1, 0, -1, -2], "further_charges_may_be_stable": true, "transition_levels": [{"charges": "+4/+2", "above_valence_band_eV": 3.03, "below_conduction_band_eV": 1.91}, {"charges": "+2/+1", "above_valence_band_eV": 3.91, "below_conduction_band_eV": 1.03}, {"charges": "+1/0", "above_valence_band_eV": 3.95, "below_conduction_band_eV": 0.99}, {"charges": "0/-1", "above_valence_band_eV": 4.58, "below_conduction_band_eV": 0.36}, {"charges": "-1/-2", "above_valence_band_eV": 4.8, "below_conduction_band_eV": 0.14}]}, "ground_state": {"method": "r²SCAN", "program": "our DFT code", "energy_above_hull_meV_per_atom": 0, "magnetic_order": "none"}, "notes_on_the_results": {"notes": ["VASP then ran HSE06 on seven of the defect's structures and on the perfect cell, with the atoms held. Those are the states that were stable in r²SCAN or might become so, with any other spin that lay lowest in PBEsol but that neither of the two could hold, and the hybrid hasn't tested any other charge. The valence-band top is the perfect cell's highest level, moved by r²SCAN's step from its k-point to the true top, and the gap of 4.9 eV is HSE06's by our DFT code.", "As the Fermi level rises through the gap, the defect's charge goes from +4 to +2, then +1, then 0, then −1, then −2. (+4/+2) lies 3.03 eV above the valence-band top and 1.91 eV below the conduction-band bottom. It takes more than one electron at once, but there the charge +3 lies 0.01 eV higher, so near that a negative U isn't shown. (+2/+1) lies 3.91 eV above the valence-band top and 1.03 eV below the conduction-band bottom. (+1/0) lies 3.95 eV above the valence-band top and 0.99 eV below the conduction-band bottom. (0/−1) lies 4.58 eV above the valence-band top and 0.36 eV below the conduction-band bottom. (−1/−2) lies 4.80 eV above the valence-band top and 0.14 eV below the conduction-band bottom.", "Counting from the valence-band top, the study from r²SCAN's energies, in the same gap, has (+4/+3) at 3.07 eV; (+3/+2) at 3.12 eV; (+2/+1) at 3.89 eV; (+1/0) at 3.96 eV; (0/−1) at 4.53 eV; (−1/−2) at 4.71 eV.", "At a charge of +4, it has 6 O at 1.96 to 2.07 Å, where Li had 6 O at 2.04 to 2.18 Å. At a charge of +2, it has 6 O at 2.00 to 2.21 Å, where Li had 6 O at 2.04 to 2.18 Å. At a charge of +1, with one unpaired electron and 81% of the atoms' spin on two Nb, it has 6 O at 2.04 to 2.22 Å, where Li had 6 O at 2.04 to 2.18 Å. At a charge of 0, it has 6 O at 2.07 to 2.22 Å, where Li had 6 O at 2.04 to 2.18 Å. At a charge of −1, with one unpaired electron and 81% of the atoms' spin on two Nb, it has 6 O at 2.13 to 2.23 Å, where Li had 6 O at 2.04 to 2.18 Å.", "Where Nb has a partly filled d or f shell, its levels are less sure, since its structures and spins come from semilocal functionals, and a hybrid too can misplace such a shell. That near the conduction-band bottom, and at so high a charge, (−1/−2) may not lie in the gap at all, given the error of the correction for the cell's size.", "The charges +1 and −1 are stable by 0.11 eV at most, which is within this method's error, so they may not all be stable. In the study in r²SCAN, the last electron at a charge of −1 and −2 is bound hardly more deeply, if at all, than one that traps itself in the perfect crystal, which gains 0.41 eV with its self-interaction avoided. So it may belong or pass to the host, and those charges may not be stable. In such a compound of Nb, HSE06's gap may be too wide as well as too narrow, and the levels' depths err with it."], "on_the_method": {"known_error": "This sort of defect wasn't checked systematically, but donors' levels deeper than 0.1 eV were 0.3 eV from measured ones on average, and anion vacancies' 0.5 eV."}}, "run_times": {"this_property": ["Our DFT code, r²SCAN single point (76 atoms, 16 k-points): 25 s on 4 vCPUs (Intel Xeon 6975P-C).", "Our DFT code, HSE06 single point with band energies (76 atoms, 12 k-points, bands at 3 k-points): 5.0 min on 32 vCPUs (Intel Xeon).", "Our DFT code, r²SCAN single point with band energies (76 atoms, 30 k-points, bands at 4 k-points): 11 s on 16 vCPUs (AMD EPYC).", "Our DFT code, r²SCAN DFPT Γ-point phonons, permittivity and Born charges with their ground state (76 atoms, 16 k-points, further k-points of its own for the field's response): 13 s on one H100 GPU.", "pydefect, finite-size charge corrections, 36 runs: 2 to 5 s each on 4 vCPUs, summing to 99 s.", "Its runs, timed or not, include those on the perfect crystal, and the semilocal search for the defect's structures."]}}